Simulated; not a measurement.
{"material": "amorphous Hf₇₂W₂₈ oxide", "nominal_atomic_percent": {"Hf": 21.95, "O": 69.51, "W": 8.54}, "how_its_cells_were_made": "The learned potential PET-MAD-S 1.6 cooled 6 melts of about 100 atoms (starting temperature 4300 to 4500 K) at 96 to 99 K/ps, with its pressure corrected to DFT's, to 45% of their starting temperature, and then to 300 K in a few ps. VASP, in r²SCAN+rVV10 without spin, then relaxed each glass's atoms and volume at 0 K. Springs kept the hot anions from pairing. So fast a quench leaves more disorder than a real glass has, and the composition may really crystallise or unmix.", "cells": 6, "density": {"method": "The volume that VASP's r²SCAN+rVV10 gave after the learned potential's quench.", "known_error": "It was 4% from the measured density (root mean square) in 45 oxide glasses and dense films.", "g_per_cm3": 8.12}, "thermal_conductivity": {"method": "Calculated by the harmonic theory of Allen and Feldman, in r²SCAN+rVV10 without spin, by our plane-wave PAW DFT code. That relaxed each cell's atoms again at its volume, to 0.003 eV/Å, and found its force constants by perturbation theory, at 500 eV and Γ. They were interpolated to 4×4×4 wavevectors, with the long-ranged forces of the Born charges. A mode's diffusivity sums its couplings to the others by the heat flux, and we gave that sum's delta function a Gaussian's standard deviation of 1.1 to 1.2 meV, which is four spacings of the lower half of the modes. The modes have Bose–Einstein statistics, and the structure is frozen at every temperature. Anharmonicity, the long free paths of sound waves, any electrons' heat and a film's interfaces are left out.", "known_error": "It usually reads low, and it failed its check on films. For about 55 bulk oxide glasses at room temperature, it gave a median 0.8 of the measured value, and 0.65 to 1.1 for eight in ten. About a quarter of those were measured as diffusivities, which we multiplied by our own heat capacities. For 19 oxide and nitride films the median was 0.8 too, but that range was 0.5 to 1.6, and it predicted the changes between one laboratory's films no better than assuming none. In–Zn and In–Ga–Zn oxides read 0.45 to 0.75, and no oxide of Hf or Zr could be checked. Other temperatures are nearly unchecked, and the cold values can be much lower still, as Si₃N₄'s was at 100 K.", "numerical_tests": "In tests on three to fourteen oxide cells each, other k-points, a higher cutoff or HSE06 moved the value at 300 K by under 2%. Twice the atoms moved Al₂O₃'s by 2%, and SiO₂'s by −1 ± 8%. VASP's force constants, with our own sum, agreed within 3% in two cells.", "at_300_k_w_per_m_k": 0.671, "its_standard_error_over_the_cells": 0.03, "by_cell_at_300_k_w_per_m_k": {"1": 0.611, "2": 0.621, "3": 0.646, "4": 0.78, "5": 0.692, "6": 0.678}, "thermal_diffusivity_at_300_k_mm2_per_s": 0.294, "by_temperature_w_per_m_k": {"100 K": 0.343, "150 K": 0.463, "200 K": 0.554, "250 K": 0.621, "300 K": 0.671, "400 K": 0.737, "500 K": 0.774, "600 K": 0.798}}, "minimum_thermal_conductivity": {"method": "Cahill and Pohl's formula, for comparison, with the speeds of sound from Voigt's averages of VASP's r²SCAN+rVV10 elastic constants. For those a learned potential proposed how the ions follow a strain.", "known_error": "For about 75 oxides and nitrides, the value at 300 K was a median 1.0 times the measured one, and 0.7 to 1.6 for eight in ten. Such cells' Young's moduli average about a fifth under the measured ones, so the speeds are probably a tenth low.", "longitudinal_and_transverse_speeds_km_per_s": [4.21, 2.3], "at_300_k_w_per_m_k": 0.8, "at_high_temperature_w_per_m_k": 0.87}, "thermodynamics": {"method": "Our harmonic sums over the same r²SCAN+rVV10 modes of our DFT code, at constant volume.", "known_error": "They weren't checked against measurements. They leave out anharmonicity, expansion, the glass transition and the configurational entropy.", "heat_capacity_j_per_g_k": {"100 K": 0.124, "150 K": 0.18, "200 K": 0.223, "250 K": 0.256, "300 K": 0.281, "400 K": 0.314, "500 K": 0.333, "600 K": 0.345}, "vibrational_entropy_at_300_k_j_per_k_and_mole_of_atoms": 20.6, "zero_point_energy_mev_per_atom": 70.4}, "vibrations": {"method": "Our sums over the same harmonic r²SCAN+rVV10 modes and Allen–Feldman diffusivities of our DFT code, with the cells pooled. A participation ratio is 1 where all atoms share a mode's energy equally.", "known_error": "They weren't checked against measurements. In four cells of various glasses, VASP's wavenumbers agreed within about 5 cm⁻¹ (root mean square). So small a cell describes the lowest band poorly, and overstates a localised mode's participation ratio.", "columns": ["per cent of the modes", "their mean diffusivity in mm²/s", "per cent of the conductivity at 300 K", "their mean participation ratio at Γ", "per cent of the infrared intensity at Γ, by the Born charges of every cell"], "by_wavenumber_per_cm": {"0 to 100": [11.4, 0.468, 24.1, 0.24, 0.7], "100 to 200": [18.9, 0.3, 24.9, 0.31, 4.1], "200 to 300": [14.9, 0.232, 14.0, 0.35, 11.8], "300 to 400": [14.1, 0.276, 14.2, 0.33, 20.3], "400 to 500": [12.2, 0.232, 9.0, 0.27, 14.0], "500 to 600": [8.5, 0.227, 5.1, 0.2, 15.3], "600 to 700": [6.5, 0.299, 4.2, 0.2, 11.9], "700 to 800": [5.5, 0.275, 2.6, 0.18, 11.0], "800 to 900": [4.6, 0.246, 1.5, 0.16, 8.0], "900 to 1000": [3.1, 0.091, 0.3, 0.07, 2.6], "1000 to 1100": [0.4, 0.008, 0.0, 0.03, 0.2]}}, "dielectric_response": {"method": "Perturbation theory in r²SCAN+rVV10 by our DFT code, on a shifted 2×2×2 mesh, with the ions' part from the harmonic modes at Γ. One soft mode can dominate that part in a cell, so these are medians over every cell.", "known_error": "These weren't themselves checked against measurements. In 356 oxide cells both constants were a median 2% above those of a method in VASP, whose static constant erred by about 25% against measured oxides. That one was 1.6 to 1.8 times too high for five of nine films with much La or Zr, and only 0.4 to 0.6 of the four highest measured constants, those of Nb₂O₅, SrTa₂O₆, LaLuO₃ and a bismuth borate.", "electronic_dielectric_constant": 4.05, "static_dielectric_constant": 15.1, "mean_born_charges_e": {"Hf": 5.11, "O": -2.28, "W": 5.41}}, "run_times": ["r²SCAN+rVV10 relaxation, perturbation theory with a field and Allen–Feldman sums in our DFT code, 6 runs (98 to 102 atoms): 776 to 935 s each on 16 vCPUs (AMD EPYC)."]}